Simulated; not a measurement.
{"formula": "Na2CrF4", "space_group": "P2_1/c", "property": "lattice thermal conductivity", "of": {"temperature_K": 300}, "method": {"name": "the phonons' Boltzmann equation with three-phonon, four-phonon and isotope scattering but none by spins, and wave-like tunnelling between branches, on forces from r²SCAN+U", "program": "The DFT code, phono3py 4.13 and FourPhonon 1.3, with our own scripts for the force constants", "known_error": "In our test of r²SCAN near 300 K on 7 crystals with such strongly damped phonons, it was typically a factor of 1.4 from the measured value, and mostly too low. None of those was a metal or a magnet, or held hydrogen."}, "notes": ["The conductivity is a mean over directions, for the perfect lattice as it is at 0 K, whether or not that survives to this temperature.", "The force constants were fitted to the forces in 100 randomly displaced supercells, with Born charges found by perturbation theory with PBEsol+U, on the crystal as relaxed in that, with a U of 2.8 eV on Cr.", "The forces are those of the ferromagnetic state that was calculated, at 0 K. Heat that the spins carry is left out, and so is their scattering of phonons. That scattering would lower the lattice's part, above all where the spins are disordered. In our test at 300 K, MnF₂, MnO and MnTe, and NiO and Fe₂O₃ with a U, came out at 0.7 to 1.4 times their measured conductivities, but Cr₂O₃ at 3.4 times.", "The strongest bonds set the cubic forces' share, which says little of a loosely held atom.", "The carriers' medians are weighted by the heat that each mode carries, and that of the free path needn't be the product of the other two. These medians follow whichever modes still carry the heat, so more scattering can raise them.", "Branches are counted from the lowest at each wavevector.", "The phonons' mesh has 585 wavevectors, and a listed mode's share of the heat is that of all its equivalent wavevectors together. The modes nearest Γ also stand for the longer waves that the mesh misses, so their shares, and those of the lowest frequencies, depend on the mesh. The four-phonon rates are sampled at random, so the lifetime and share of a mode that is scattered mostly that way can be far off.", "Tunnelling between branches is in the conductivity, and is left out of the shares of the heat and of the medians.", "An element's sites are numbered in the order in which the structure lists them.", "The heat capacity and the diffusivity too are the vibrations' alone.", "Wavevectors q are in the reciprocal axes of the conventional cell.", "The remaining notes are on the crystal's structure and ground state.", "In our tests on five chlorides and bromides, the gap in r²SCAN with a U was up to 1.5 eV too narrow. We have tested no fluoride, whose gap may be several eV too narrow.", "r²SCAN+U can choose the wrong magnetic order, or give one to a crystal that really has none."], "caution": "Some of these results are doubtful; see the notes after them.", "values": {"conductivity_W_per_m_K": 1.9, "conductivity_by_axis_W_per_m_K": {"a": 2.1, "b": 1.8, "c": 1.8}, "principal_conductivities_W_per_m_K": [1.4, 1.8, 2.6], "isotopically_pure_conductivity_W_per_m_K": 1.9, "conductivity_in_100_nm_grains_W_per_m_K": 1.7, "conductivity_by_axis_within_one_100_nm_grain_W_per_m_K": {"a": 1.9, "b": 1.6, "c": 1.7}, "frequency_below_which_heat_is_carried_in_100_nm_grains_cm-1": {"50%": 73, "90%": 245}, "percent_of_heat_by_the_lowest_three_branches_in_100_nm_grains": 57, "lattice_thermal_diffusivity_mm2_per_s": 0.66, "isochoric_heat_capacity_MJ_per_m3_K": 2.89, "heat_carriers": {"median_free_path_nm": 5.4, "median_speed_km_per_s": 2.5, "median_lifetime_ps": 1.9, "percent_of_heat_capacity_that_carries_half_the_heat": 1.4}, "frequency_below_which_heat_is_carried_cm-1": {"50%": 66, "90%": 231}, "percent_of_heat_by_frequency_cm-1": {"0 to 50": 38, "50 to 100": 31, "100 to 150": 13, "150 to 200": 6, "200 to 250": 4, "250 to 300": 3, "300 to 350": 1, "350 to 400": 1, "over 400": 5}, "percent_of_heat_by_branch": {"1": 19, "2": 23, "3": 20, "4": 5, "5": 6, "6": 2, "7 to 42": 25}, "modes_that_carry_the_most_heat": [{"branch": 3, "at": "q = (0, 0, 1/9)", "equivalent_wavevectors": 2, "frequency_cm-1": 36, "speed_km_per_s": 5.5, "lifetime_ps": 10.0, "percent_of_heat": 2.9}, {"branch": 3, "at": "q = (1/13, 0, 0)", "equivalent_wavevectors": 2, "frequency_cm-1": 39, "speed_km_per_s": 5.1, "lifetime_ps": 8.8, "percent_of_heat": 2.7}, {"branch": 2, "at": "q = (1/13, 0, 0)", "equivalent_wavevectors": 2, "frequency_cm-1": 23, "speed_km_per_s": 3.0, "lifetime_ps": 19, "percent_of_heat": 2.1}, {"branch": 3, "at": "q = (0, 1/5, 1/9)", "equivalent_wavevectors": 4, "frequency_cm-1": 50, "speed_km_per_s": 5.1, "lifetime_ps": 3.9, "percent_of_heat": 1.8}, {"branch": 3, "at": "q = (1/13, 1/5, 0)", "equivalent_wavevectors": 4, "frequency_cm-1": 54, "speed_km_per_s": 5.0, "lifetime_ps": 3.7, "percent_of_heat": 1.8}, {"branch": 1, "at": "q = (0, 1/5, 0)", "equivalent_wavevectors": 2, "frequency_cm-1": 19, "speed_km_per_s": 2.6, "lifetime_ps": 22, "percent_of_heat": 1.6}, {"branch": 2, "at": "q = (0, 1/5, 0)", "equivalent_wavevectors": 2, "frequency_cm-1": 24, "speed_km_per_s": 3.3, "lifetime_ps": 13, "percent_of_heat": 1.5}, {"branch": 2, "at": "q = (1/13, 0, −1/9)", "equivalent_wavevectors": 2, "frequency_cm-1": 26, "speed_km_per_s": 2.7, "lifetime_ps": 22, "percent_of_heat": 1.5}], "heat_capacity_weighted_anharmonic_linewidth_percent_of_frequency": 6.8, "cubic_forces_at_classical_thermal_displacements_percent_of_harmonic": 25, "four_phonon_percent_of_heat_carrying_phonons_scattering": 19, "tunnelling_percent_of_conductivity": 27}, "structure": {"cell": {"a": 3.357, "b": 9.36, "c": 5.641, "beta": 92.77}, "sites": [["Na", "4e", 0.4874, 0.1822, 0.5783], ["Cr", "2a", 0, 0, 0], ["F", "4e", 0.0072, 0.6958, 0.6321], ["F", "4e", 0.4307, 0.0486, 0.2416]], "relaxed_in": "r²SCAN+U (U = 1 eV on Cr)", "starting_structure": "a measured one from the Crystallography Open Database"}, "ground_state": {"method": "r²SCAN+U", "program": "dft", "energy_above_hull_meV_per_atom": 68, "magnetic_order": "ferromagnetic", "kind_of_order_is_decided_in_this_method": false}, "notes_on_the_results": {"notes": ["The direction of the lowest principal value lies 38° from c.", "The conductivity would be 21% higher without four-phonon scattering, and 1% lower in the relaxation-time approximation.", "Our own correction for the longest sound waves, which phono3py's mesh samples poorly, gives 9% of the conductivity.", "The grains' walls are taken to scatter every phonon. The conductivity in grains includes 0.51 W/(m K) of tunnelling, which was calculated again with the walls' scattering added to the modes' widths. The values by axis within one grain include tunnelling.", "Tunnelling isn't calculated again for the mean values without four-phonon scattering and with one isotope of each element, but is held at 0.51 W/(m K).", "By the fitted force constants, the lowest optical mode at Γ is 85 cm⁻¹, moving the atoms mostly along c, with 47% of its kinetic energy on F (40% on F2), 43% on Cr and 11% on Na; and the lowest mode of the waves that double the cell, at q = (0, 1/2, 0), is 46 cm⁻¹, with 43% of its kinetic energy on F (23% on F1 and 20% on F2), 29% on Cr and 28% on Na. A mode can be low because its atoms are heavy, so these shares needn't show which atom is held most loosely.", "At 300 K its phonons are strongly damped. Heat then also shifts their frequencies, which is left out, and can change the value by a third or more.", "A separate calculation of its harmonic spectrum, by frozen waves, found no imaginary mode at its own wavevectors.", "The remaining notes are on the crystal's structure and ground state.", "The lowest calculated mixture of competing phases rests on the fitted energy of Cr, with which that metal's compounds are usually off by 0.1 eV for each of its atoms, and seldom by over 0.3. Alloys and other metal-rich compounds of Cr are left out in r²SCAN+U, and one of them might lower the mixture.", "The magnetic order is undecided, since the lowest states are too close to rank with confidence."]}, "run_times": {"this_property": ["Drawing of randomly displaced supercells: 3 s on 4 vCPUs (AMD EPYC).", "r²SCAN+U single point, 104 runs (spin-polarised): from 11 s (56 atoms, 4 k-points) to 38 s (70 atoms, 10 k-points) on 16 vCPUs (AMD EPYC), summing to 35 min.", "PBEsol+U single point, 4 runs (14 atoms, spin-polarised): from 7 s (36 k-points, light settings) to 13 s (48 k-points) on 4 vCPUs (AMD EPYC), summing to 36 s.", "PBEsol+U single point (14 atoms, 216 k-points, spin-polarised): 10 s on 16 vCPUs (AMD EPYC).", "PBEsol+U search for the lowest filling of the orbitals, 2 runs (14 atoms, 20 k-points, spin-polarised, light settings): 5 to 7 s each on 4 vCPUs (AMD EPYC).", "PBEsol+U relaxation (14 atoms, 48 k-points, spin-polarised, 5 steps): 9 s on 16 vCPUs (AMD EPYC).", "PBEsol+U single point with band energies, 2 runs (14 atoms, 216 k-points, spin-polarised): 11 s (bands at 25 k-points) and 21 s (bands at 129 k-points) on 16 vCPUs (AMD EPYC).", "PBEsol+U DFPT permittivity and Born charges with their ground state (14 atoms, 80 k-points, further k-points of its own for the field's response, spin-polarised): 29 s on 16 vCPUs (AMD EPYC).", "phono3py and FourPhonon, phonon Boltzmann transport with three-phonon scattering and randomly sampled four-phonon processes, after a fit of force constants to given forces (14 atoms, 585 three-phonon q-points): 6.0 min on 16 vCPUs (AMD EPYC).", "Together these used 11 vCPU-hours."]}}